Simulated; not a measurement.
{"formula": "Sr4SnAt4", "space_group": "C2/m", "property": "relaxed structure and formation energy", "method": {"name": "r²SCAN+rVV10", "program": "our DFT code", "known_error": "On compounds with a large volume per atom in our tests, it missed measured formation enthalpies by 0.06 eV per atom and volumes by 1.7% on average."}, "notes": ["The values with spin–orbit coupling rest on a further run, with no atom moved. All the others leave it out. In our tests on six compounds, our DFT code and VASP differed by 0.01 eV per atom on average in the coupling's effect on the formation energy.", "The hull is built from a list of measured and predicted phases of these elements, in the same method. Most of those were relaxed by a learned potential and then loosely by DFT, which in a few left the potential's cell as it was.", "A label such as Sr1 counts that element's sites, in the structure's order.", "Our list of phases has no other structure of this formula, so none was compared.", "Nearly all the compounds of At from which the hull is built are copies of like elements' compounds, so a missing competing phase is likelier than usual.", "Spin–orbit coupling, left out unless a result names it, is strong in At. In our r²SCAN tests it raised four astatides' formation energies by 0.2 eV per At atom, lowered KAtF₄'s by as much, and narrowed the astatides' gaps by up to 0.9 eV.", "Astatine has no stable isotope, so this crystal is radioactive."], "caution": "Some of these results are doubtful; see the notes after them.", "structure": {"cell": {"a": 15.951, "b": 4.88, "c": 11.686, "beta": 119.26}, "sites": [["Sr", "4i", 0.1825, 0, 0.2838], ["Sr", "4i", 0.4119, 0, 0.089], ["Sn", "2a", 0, 0, 0], ["At", "4i", 0.1903, 0, 0.7874], ["At", "4i", 0.3953, 0, 0.5809]], "relaxed_in": "r²SCAN+rVV10", "before_relaxation": {"source": "a guess, made by putting other elements into a known structure and scaling its cell", "space_group": "C2/m", "cell": {"a": 16.229, "b": 4.781, "c": 11.697, "beta": 120.08}, "sites": [["Sr", "4i", 0.1817, 0, 0.2729], ["Sr", "4i", 0.4204, 0, 0.0912], ["Sn", "2a", 0, 0, 0], ["At", "4i", 0.1963, 0, 0.8014], ["At", "4i", 0.3864, 0, 0.5855]]}}, "values": {"formation_energy_eV_per_atom": -1.386, "energy_above_hull_meV_per_atom": 0, "band_gap_eV": 0.57, "gap_is_direct": true, "least_direct_gap_eV": 0.57, "density_g_per_cm3": 5.48, "volume_Å3_per_atom": 44.09, "magnetic_order": "none", "formation_energy_with_spin_orbit_eV_per_atom": -1.287, "band_gap_with_spin_orbit_eV": 0.55, "least_direct_gap_with_spin_orbit_eV": 0.55, "dimensions_of_bonding": 3, "is_polar": false, "nearest_neighbours_Å": {"Sr–Sn": 3.17, "Sr–At": 3.45}, "neighbours": {"Sr1": "1 Sn at 3.17 Å and 5 At (2 at 3.45, 1 at 3.47 and 2 at 3.52 Å)", "Sr2": "2 Sn at 3.23 Å (98° apart) and 4 At (2 at 3.57 and 2 at 3.60 Å)", "Sn": "6 Sr (2 at 3.17 and 4 at 3.23 Å) [octahedron, angles 82 to 98°]", "At1": "5 Sr (2 at 3.52, 1 at 3.57 and 2 at 3.60 Å)", "At2": "4 Sr (2 at 3.45, 1 at 3.47 and 1 at 3.57 Å)"}, "lowest_mixture_of_other_formulas": [{"formula": "SrAt2", "space_group": "P-3m1", "share_of_atoms": 0.667, "formation_energy_eV_per_atom": -1.669, "structure_is_by_analogy": true}, {"formula": "Sr2Sn", "space_group": "Pnma", "share_of_atoms": 0.333, "formation_energy_eV_per_atom": -0.77, "structure_is_from": "the Materials Project"}], "energy_above_that_mixture_meV_per_atom": -17}, "notes_on_the_results": {"notes": ["DFT reaches this structure both by itself and after a learned potential has taken the relaxation's first steps. No distortion of lower symmetry was looked for, except any that an order of spins or orbitals brings, so the crystal may be unstable against one.", "With a gap as narrow as this crystal's, r²SCAN+rVV10 can put the wrong valley lowest, as it does in Ge.", "The formation energy is relative to fcc Sr (ferromagnetic in r²SCAN+rVV10, unlike the real metal; the moments lower that metal by about 8 meV per Sr atom), grey Sn and solid At₂ (a calculated form, as the solid has never been made).", "No moments survive from a start with parallel spins.", "The band gap is direct, at Γ.", "Spin–orbit coupling changes the gap by at most a third, and on average narrows the direct gaps by under a third of the least one, so the bands are taken not to be inverted by it.", "At its size, the gap in r²SCAN+rVV10 is typically 20 to 40% too narrow, by our tests, and can be under half the real one."]}, "run_times": {"relaxation_and_ground_state": ["The learned potential PET-MAD, first guess at the structure, which DFT may not use (9 atoms): 8 s on 4 vCPUs (Intel Xeon).", "Our DFT code, r²SCAN+rVV10 single point, 3 runs (9 atoms, 30 k-points): from 52 s to 2.1 min (spin-polarised) on 4 vCPUs (Intel Xeon), summing to 5.0 min.", "Our DFT code, r²SCAN+rVV10 relaxation, 3 runs (9 atoms): from 52 s (108 k-points, 2 steps) to 6.4 min (48 k-points, 25 steps) on 16 vCPUs (Intel Xeon), summing to 8.4 min.", "Our DFT code, r²SCAN+rVV10 single point with band energies (9 atoms, 81 k-points, bands at 105 k-points): 39 s on 16 vCPUs (Intel Xeon).", "Our DFT code, r²SCAN+rVV10 single point with band energies (9 atoms, 81 k-points, bands at 5 k-points): 60 s on 4 vCPUs (Intel Xeon).", "Our DFT code, r²SCAN+rVV10+SOC single point with band energies, 2 runs (9 atoms, 30 k-points): 1.9 min (bands at 10 k-points) and 13 min (with a search for the band edges over many further k-points) on 16 vCPUs (Intel Xeon).", "Together these used 6.7 vCPU-hours."]}}